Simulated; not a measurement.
{"formula": "Rh3Pd2B2", "space_group": "C2/m", "property": "orbital make-up of the electronic states", "method": {"name": "r²SCAN, with Löwdin's projections of the states", "program": "our DFT code", "known_error": "In our tests on 61 crystals, our DFT code and VASP agreed within 0.05 eV on a centre and 1 point on a share nine times in ten, but another choice of orbitals often changes a share by 10 to 60% of itself, and typically moves a centre by 0.1 eV, or by 0.3 for an early metal's d and 0.7 for a metal's p."}, "notes": ["Our DFT code projects the states on free atoms' orbitals, made orthogonal by Löwdin's method, and our own script averages over energy, so counts and shares are approximate.", "A shell's centre is the mean energy of the middle 80% of its filled states, over all its element's atoms, and its marks are the means around their 10% and 90% points. Its count includes its share of the bonds, so a formally empty shell has one too.", "Energies are from the Fermi level, and states are counted down to −12 eV, or −17 for B 2p. A shell may have gaps between its marks, so its centre is a mean and needn't be a level. Weight in a distant band can pull a mark far out, and the centre too.", "Densities of states are of both spins, and are converged to about 5%, except beside narrow peaks and in dips. Those at the Fermi level are averaged over about 0.1 eV, so beside a steep edge they take in its tail.", "The rest of the states lies in shells that aren't named, such as most elements' outer s, or in no orbital, as between the atoms. Most metals' empty p shells aren't projected on, so their neighbours' counts and shares take in part of that weight."], "caution": "The crystal's structure or ground state is in some doubt; see the notes after the results.", "structure": {"cell": {"a": 9.049, "b": 2.842, "c": 7.044, "beta": 110.8}, "sites": [["Rh", "2a", 0, 0, 0], ["Rh", "4i", 0.1112, 0, 0.4171], ["Pd", "4i", 0.3245, 0, 0.2026], ["B", "4i", 0.3507, 0, 0.7738]], "relaxed_in": "r²SCAN", "starting_structure": "a calculated one from the Alexandria database"}, "values": {"filled_shells": {"Rh 4d": {"electrons_per_atom": 8.2, "centre_eV": -2.92, "lower_mark_eV": -5.8, "upper_mark_eV": -0.6}, "Pd 4d": {"electrons_per_atom": 9.2, "centre_eV": -3.07, "lower_mark_eV": -5.5, "upper_mark_eV": -0.9}, "B 2p": {"electrons_per_atom": 2.3, "centre_eV": -4.79, "lower_mark_eV": -6.6, "upper_mark_eV": -1.8}}, "states_at_the_fermi_level_per_eV_per_atom": 0.77, "mean_states_per_eV_per_atom_in_ranges_from_the_fermi_level": {"−1.5 to 0 eV": 1.03, "−0.3 to 0 eV": 0.96, "0 to 0.3 eV": 0.58, "0 to 1.5 eV": 0.4}, "shares_at_the_fermi_level_percent": {"Rh 4d": 72, "Pd 4d": 19, "B 2p": 4, "the rest": 6}, "states_at_the_fermi_level_per_eV_per_atom_of_its_element": {"Rh 4d": 1.29, "Pd 4d": 0.52, "B 2p": 0.1}}, "ground_state": {"method": "r²SCAN", "program": "our DFT code", "energy_above_hull_meV_per_atom": 64, "magnetic_order": "ferromagnetic", "kind_of_order_is_decided_in_this_method": false}, "notes_on_the_results": {"notes": ["Within 1.5 eV of the Fermi level the density of states, per eV and atom and averaged over about 0.1 eV, is highest (1.17) at −1.00 eV. Within 1.5 eV of the Fermi level it is lowest (0.33) at the upper end of that range.", "The remaining notes are on the crystal's structure and ground state.", "The magnetic order is undecided, since the lowest states are too close to rank with confidence. DFT often gives a metal weak moments that the real one lacks, so this one's may not be real."]}, "run_times": {"this_property": ["Our DFT code, r²SCAN single point with density of states (7 atoms, 14×14×14 k-mesh, 25×25×25 k-mesh for the density of states, spin-polarised): 3.6 min on 16 vCPUs (AMD EPYC)."]}}